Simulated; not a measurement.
{"material": "amorphous SiO₂/largely crystalline HfO₂ with an oxide layer of 50% Ge and 50% V, at 3.6×10¹⁴ cations/cm²", "family": "thinner and thicker dipole layers between amorphous silica and largely crystalline hafnia", "design": {"dopant": "V", "codopant": "Ge", "share": 50, "cations": 4}, "added_cations_1e14_per_cm2": {"Ge": 1.81, "V": 1.81}, "method": "Learned potentials made this structure. NEP89 quenched the two films, and PET-MAD relaxed them, and then, with every mass set to 25 u, melted the middle of the stack at 5000 K, held it at 3200 K for 4.5 ps, cooled it to 1400 K in 9 ps and then to 100 K, and relaxed it. r²SCAN at 500 eV (PAW, Γ point, dipole correction) then relaxed it for up to 12 steps, towards 0.12 eV/Å. Atoms tagged 0 stayed where the potentials put them, and those tagged 2 moved as one body. The undoped stacks' and crystalline oxides' values were calculated beforehand in the DFT code, with the same PAW files. A threshold shift is the vacuum step of a blank, which is the same stack with a layer of HfO₂, less this stack's. The blank's layer has as many cations as this one. What HSE06 adds to the blank is taken from a blank with eight. No cell was tested for whether bonds still join the silica to the hafnia.", "check_against_measurements": "At this dose the method failed its check. With La, Al and Y, mean shifts from the blank were 0.165 V off, where predicting no shift gives 0.166, though the three came out in the measured order. From the stack with no layer, which wasn't the check's zero, they were 0.05 V off. The measured values were interpolated or scaled from other doses, and the other elements and quantities are unchecked at this one. No measured shift was compared for Ge. No measured shift was compared for V.", "limits": "There is no silicon channel, gate metal or fixed charge, and the layer was put at the interface by hand. The potentials have no explicit long-range electrostatics. PET-MAD's energies favour large dipoles more than r²SCAN's do, so it probably exaggerates differences between layers. The slab's free faces can set its gap. The melt's height is fixed by an assumed volume for each oxide, which the added thickness mostly repeats.", "note": "This is one small glass. Its step scatters from glass to glass by 0.6 to 1.2 V, depending on the layer, so only the mean of many is a prediction. A state's shares are as the DFT code divides it among the atoms, and another division would give other shares.", "zero_of_the_shifts": "The blank only adds HfO₂ to HfO₂, which should shift nothing, yet its vacuum step lies 0.21 ± 0.05 V from that of the stack with no layer, for an unknown cause. So the zero of these shifts is unsure by about that much, and those from the blank were mostly more negative than the measured ones. This layer's mean shift is negative from the blank and positive from the stack with no layer, so the calculation doesn't show which way it moves a threshold.", "threshold_shift_of_all_cells_V": {"mean": -0.14, "standard_error": 0.072, "cells": 121, "mean_from_the_stack_with_no_layer": 0.063}, "r2SCAN": {"vacuum_step_hafnia_less_silica_eV": -1.466, "slab_gap_eV": 2.496, "highest_filled_state_shares": {"O": 0.95, "Si": 0.0, "Hf": 0.05, "V": 0.0, "Ge": 0.0}, "lowest_empty_state_shares": {"O": 0.27, "Si": 0.0, "Hf": 0.04, "V": 0.69, "Ge": 0.0}, "threshold_shift_V": -0.524, "largest_force_left_eV_per_angstrom": 0.114, "dopants": {"Ge": {"effective_coordination_number": 4.12, "oxygen_bond_angstrom": 1.787, "share_of_its_oxygens_on_Si": 0.44, "share_of_its_oxygens_on_Hf": 0.56}, "V": {"effective_coordination_number": 3.5, "oxygen_bond_angstrom": 1.699, "share_of_its_oxygens_on_Si": 0.25, "share_of_its_oxygens_on_Hf": 0.62}}, "Si_O_Si_bridges": 41, "oxygens_on_one_Si": 14, "O_O_bonds": 0}, "structure_from_the_learned_potentials": {"cell_angstrom": [10.5, 10.5, 28.0], "elements": "O O O Si O O O Si Si Si O O O O Si O O O O O O O O O O Si Si O O O Si Si O Si O O Si O O O Si Si Si O Si O O Si O O O O O O O O Si O Si O O Si Si O Si O Si Si O Si O O O Hf O O Hf O O Hf O O O Hf O O Hf Hf Hf O O Hf Hf O O O Hf Hf O O O O O O O Hf O Hf Hf Hf O O O O O O O Hf O O Hf O O Hf O Hf O O O Hf Hf O Hf O O O O O O O O Hf Hf O O O O V O O O Ge Ge O O V O", "tags": "1001110110101101100000101001101011100010000010100111001000101100001101112212211111121222211122112122221221111212122211112211211111112121122221211111111111111", "positions_angstrom": [[3.17, 1.016, 11.14], [8.244, 7.063, 5.053], [1.873, 1.411, 6.872], [3.176, 4.303, 9.092], [10.316, 2.645, 15.659], [2.756, 5.8, 9.675], [1.326, 9.439, 7.142], [7.821, 5.108, 11.183], [0.278, 3.174, 9.143], [7.905, 9.722, 8.349], [7.978, 1.33, 17.842], [9.821, 8.393, 6.331], [9.011, 4.13, 11.577], [0.419, 4.613, 13.124], [4.308, 3.884, 6.262], [4.408, 9.306, 10.29], [5.608, 1.941, 10.734], [9.495, 9.501, 8.678], [7.973, 9.884, 5.138], [5.726, 4.216, 5.538], [7.394, 2.097, 5.406], [3.8, 10.243, 7.367], [0.488, 2.869, 10.718], [7.485, 3.846, 7.455], [7.621, 5.585, 9.625], [7.238, 3.66, 5.842], [0.405, 1.994, 6.622], [1.833, 3.396, 8.748], [6.542, 4.229, 11.581], [1.698, 5.361, 7.608], [7.23, 7.729, 12.579], [2.68, 9.256, 7.989], [3.726, 3.652, 10.485], [2.999, 9.927, 10.851], [0.98, 7.77, 14.19], [7.784, 0.582, 7.468], [1.443, 4.853, 6.078], [3.001, 4.612, 5.567], [5.685, 2.609, 13.396], [8.394, 4.509, 5.063], [8.338, 4.94, 8.313], [3.43, 1.327, 7.262], [1.965, 6.646, 8.548], [0.536, 7.417, 8.604], [5.923, 9.297, 10.764], [4.382, 4.26, 7.866], [9.669, 4.329, 9.06], [0.031, 8.687, 7.734], [7.431, 8.528, 7.31], [2.144, 9.684, 9.492], [2.439, 9.242, 12.187], [6.365, 7.802, 11.213], [0.649, 3.451, 5.985], [0.347, 5.81, 5.274], [6.973, 9.803, 9.646], [4.195, 2.248, 6.174], [9.213, 5.822, 5.59], [9.158, 5.789, 7.216], [6.402, 2.642, 11.962], [9.852, 1.128, 5.742], [4.739, 4.887, 15.161], [2.073, 7.837, 12.955], [8.248, 0.815, 5.914], [3.086, 7.684, 7.929], [8.273, 8.459, 5.895], [10.147, 2.132, 8.017], [10.432, 3.926, 16.75], [4.062, 2.085, 10.311], [3.798, 1.894, 8.734], [10.378, 3.462, 12.098], [9.73, 3.072, 17.942], [8.207, 6.427, 12.171], [9.195, 0.993, 20.671], [5.272, 9.83, 21.372], [4.057, 7.643, 16.723], [3.998, 2.687, 22.569], [5.471, 6.151, 21.059], [10.051, 5.702, 19.002], [9.697, 7.953, 19.956], [3.449, 2.178, 16.482], [5.932, 2.467, 18.935], [7.768, 1.699, 12.14], [8.273, 9.011, 12.778], [2.891, 7.713, 22.316], [0.17, 10.484, 18.766], [1.103, 4.363, 20.876], [5.365, 2.617, 21.029], [7.825, 0.951, 22.207], [0.434, 6.36, 20.859], [7.403, 0.177, 14.623], [9.686, 5.303, 16.317], [6.01, 0.59, 17.978], [2.651, 4.366, 22.178], [3.452, 9.668, 22.764], [8.865, 3.669, 20.35], [7.305, 7.001, 19.974], [0.033, 2.562, 21.136], [9.976, 0.988, 17.169], [6.071, 8.099, 21.861], [6.92, 5.938, 22.556], [3.858, 4.27, 20.533], [6.386, 4.336, 20.652], [7.281, 4.294, 16.963], [8.785, 9.472, 22.169], [1.197, 8.308, 21.406], [2.344, 4.208, 18.928], [2.476, 9.238, 19.17], [3.214, 7.569, 18.576], [7.733, 3.267, 18.598], [8.046, 7.572, 21.73], [6.643, 6.767, 16.258], [9.194, 2.62, 22.689], [0.983, 0.332, 14.647], [1.52, 2.696, 22.741], [1.622, 6.122, 22.62], [1.175, 0.704, 21.201], [8.504, 7.747, 17.478], [6.449, 7.714, 18.197], [2.549, 2.503, 14.667], [7.636, 4.599, 14.422], [10.283, 9.801, 20.608], [3.925, 7.74, 20.658], [1.629, 1.315, 17.117], [2.275, 0.634, 18.93], [6.209, 0.008, 22.947], [6.096, 3.504, 15.104], [3.97, 0.678, 17.828], [5.75, 9.384, 19.238], [8.808, 7.083, 14.764], [10.268, 6.485, 13.3], [7.966, 8.897, 15.498], [1.582, 2.461, 19.563], [7.957, 4.264, 22.054], [5.03, 6.494, 18.91], [6.488, 0.889, 20.642], [2.107, 6.176, 19.467], [10.474, 2.091, 12.967], [6.719, 2.703, 22.537], [9.35, 5.996, 22.066], [3.875, 0.891, 20.693], [4.076, 5.979, 22.578], [4.751, 6.853, 15.036], [2.751, 1.087, 22.34], [3.756, 3.552, 17.771], [6.316, 7.692, 13.901], [1.097, 7.014, 11.908], [5.948, 10.175, 12.128], [0.957, 1.889, 14.409], [6.563, 9.41, 16.86], [9.45, 9.94, 16.167], [3.451, 7.244, 13.583], [8.019, 5.676, 15.749], [7.426, 0.16, 12.93], [1.42, 4.315, 17.123], [0.909, 7.653, 17.637], [9.961, 7.197, 18.23], [5.463, 1.898, 16.205]]}, "structure_after_r2SCAN": {"cell_angstrom": [10.5, 10.5, 28.0], "elements": "O O O Si O O O Si Si Si O O O O Si O O O O O O O O O O Si Si O O O Si Si O Si O O Si O O O Si Si Si O Si O O Si O O O O O O O O Si O Si O O Si Si O Si O Si Si O Si O O O Hf O O Hf O O Hf O O O Hf O O Hf Hf Hf O O Hf Hf O O O Hf Hf O O O O O O O Hf O Hf Hf Hf O O O O O O O Hf O O Hf O O Hf O Hf O O O Hf Hf O Hf O O O O O O O O Hf Hf O O O O V O O O Ge Ge O O V O", "tags": "1001110110101101100000101001101011100010000010100111001000101100001101112212211111121222211122112122221221111212122211112211211111112121122221211111111111111", "positions_angstrom": [[3.143, 0.984, 11.144], [8.244, 7.063, 5.053], [1.873, 1.411, 6.872], [3.198, 4.291, 9.104], [10.325, 2.495, 15.666], [2.772, 5.791, 9.664], [1.326, 9.439, 7.142], [7.814, 4.921, 11.179], [0.288, 3.166, 9.135], [7.905, 9.722, 8.349], [8.024, 0.908, 17.804], [9.821, 8.393, 6.331], [9.056, 4.019, 11.582], [0.512, 4.504, 13.072], [4.308, 3.884, 6.262], [4.425, 9.313, 10.278], [5.595, 1.788, 10.752], [9.495, 9.501, 8.678], [7.973, 9.884, 5.138], [5.726, 4.216, 5.538], [7.394, 2.097, 5.406], [3.8, 10.243, 7.367], [0.506, 2.774, 10.691], [7.485, 3.846, 7.455], [7.581, 5.469, 9.65], [7.238, 3.66, 5.842], [0.405, 1.994, 6.622], [1.841, 3.408, 8.754], [6.586, 3.994, 11.606], [1.698, 5.361, 7.608], [7.224, 7.579, 12.476], [2.68, 9.256, 7.989], [3.758, 3.618, 10.487], [3.011, 9.889, 10.858], [1.005, 7.616, 14.102], [7.784, 0.582, 7.468], [1.443, 4.853, 6.078], [3.001, 4.612, 5.567], [5.791, 2.326, 13.444], [8.394, 4.509, 5.063], [8.338, 4.94, 8.313], [3.43, 1.327, 7.262], [1.965, 6.646, 8.548], [0.536, 7.417, 8.604], [5.932, 9.218, 10.762], [4.382, 4.26, 7.866], [9.687, 4.336, 9.06], [0.031, 8.687, 7.734], [7.431, 8.528, 7.31], [2.149, 9.66, 9.502], [2.509, 9.145, 12.193], [6.31, 7.68, 11.147], [0.649, 3.451, 5.985], [0.347, 5.81, 5.274], [6.992, 9.752, 9.662], [4.195, 2.248, 6.174], [9.213, 5.822, 5.59], [9.158, 5.789, 7.216], [6.451, 2.402, 11.989], [9.852, 1.128, 5.742], [4.853, 4.641, 15.058], [2.148, 7.701, 12.91], [8.248, 0.815, 5.914], [3.086, 7.684, 7.929], [8.273, 8.459, 5.895], [10.147, 2.132, 8.017], [10.45, 3.625, 16.886], [4.063, 2.041, 10.319], [3.798, 1.894, 8.734], [10.427, 3.343, 12.085], [9.786, 2.651, 17.997], [8.17, 6.253, 12.132], [9.257, 0.494, 20.65], [5.334, 9.33, 21.35], [4.164, 7.243, 16.74], [4.06, 2.188, 22.548], [5.533, 5.651, 21.038], [10.075, 5.185, 19.088], [9.725, 7.447, 19.962], [3.517, 1.621, 16.403], [5.949, 1.994, 18.916], [7.832, 1.469, 12.09], [8.354, 8.786, 12.562], [2.953, 7.213, 22.294], [0.214, 10.099, 18.752], [1.165, 3.864, 20.855], [5.427, 2.118, 21.008], [7.887, 0.451, 22.186], [0.496, 5.86, 20.838], [7.638, -0.174, 14.599], [9.653, 5.053, 16.594], [6.069, 0.13, 17.966], [2.713, 3.866, 22.157], [3.514, 9.168, 22.743], [8.899, 3.141, 20.345], [7.324, 6.502, 19.949], [0.095, 2.062, 21.114], [10.056, 0.561, 17.125], [6.133, 7.599, 21.839], [6.982, 5.438, 22.535], [3.92, 3.771, 20.512], [6.448, 3.836, 20.631], [7.298, 3.871, 16.973], [8.847, 8.972, 22.148], [1.259, 7.808, 21.385], [2.466, 3.714, 18.919], [2.467, 8.745, 19.18], [3.253, 7.094, 18.587], [7.756, 2.812, 18.596], [8.108, 7.072, 21.709], [6.726, 6.405, 16.174], [9.256, 2.121, 22.667], [0.653, 0.137, 14.726], [1.582, 2.196, 22.72], [1.684, 5.622, 22.599], [1.237, 0.205, 21.179], [8.498, 7.338, 17.542], [6.462, 7.252, 18.18], [2.542, 2.077, 14.636], [7.765, 4.186, 14.447], [10.345, 9.301, 20.586], [3.987, 7.241, 20.636], [1.672, 0.883, 17.084], [2.323, 0.146, 18.895], [6.271, -0.492, 22.925], [6.152, 3.195, 15.192], [4.022, 0.159, 17.773], [5.798, 8.909, 19.213], [8.93, 6.722, 14.753], [10.315, 6.363, 13.148], [8.005, 8.51, 15.522], [1.702, 1.977, 19.551], [8.019, 3.764, 22.033], [5.068, 5.995, 18.878], [6.55, 0.389, 20.621], [2.188, 5.678, 19.473], [10.471, 1.974, 12.952], [6.781, 2.203, 22.516], [9.412, 5.497, 22.045], [3.937, 0.391, 20.672], [4.138, 5.479, 22.557], [4.827, 6.588, 14.99], [2.813, 0.587, 22.318], [3.766, 3.061, 17.616], [6.417, 7.509, 13.87], [1.197, 6.906, 11.812], [6.009, 9.999, 12.184], [0.881, 1.683, 14.422], [6.561, 8.987, 16.81], [9.493, 9.437, 16.297], [3.503, 7.091, 13.571], [8.108, 5.34, 15.699], [7.557, -0.074, 12.907], [1.425, 4.049, 17.219], [0.904, 7.14, 17.66], [9.954, 6.596, 18.151], [5.532, 1.475, 16.15]]}, "run_times": ["melt and quench of 2 cells with the learned potential PET-MAD, 64 runs (157 atoms): 1,964 to 4,456 s each on 4 vCPUs (AMD EPYC, Intel Xeon).", "r²SCAN relaxation, 128 runs (157 atoms): 90 to 927 s each on 16 vCPUs (AMD EPYC, Intel Xeon).", "HSE06 single point, 4 runs (157 atoms): 409 to 701 s each on 16 vCPUs (AMD EPYC)."]}